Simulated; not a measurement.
{"formula": "C20H11ClN2O2", "space_group": "P-1", "property": "spin–orbit splittings at the band edges", "method": {"name": "r²SCAN with spin–orbit coupling", "program": "dft", "known_error": "In our tests on 11 semiconductors with no atom heavier than tellurium, r²SCAN's split-off energies were typically 5% under the measured ones (in Carrier and Wei, arXiv:cond-mat/0403409), while its gaps are usually too narrow, and its spin splittings have had only one test against measurement (Sakano et al., arXiv:1205.3005)."}, "notes": ["The bands, and so the gap, were made self-consistent with spin–orbit coupling, with no atom moved.", "The crystal has an inversion, which with time reversal keeps every level twofold, so no band's spins are split.", "Coordinates of k are in the reciprocal axes of the conventional cell.", "The remaining notes are on the crystal's structure and ground state.", "In a crystal of molecules, the gap in r²SCAN+rVV10 was typically 35 to 45% narrower than by G₀W₀ in our tests."], "structure": {"cell": {"a": 8.759, "b": 9.143, "c": 10.461, "alpha": 68.07, "beta": 88.58, "gamma": 70.41}, "sites": [["C", "2i", 0.0343, 0.3388, 0.1929], ["C", "2i", 0.0725, 0.28, 0.0868], ["C", "2i", 0.1377, 0.4007, 0.2379], ["C", "2i", 0.145, 0.0361, 0.689], ["C", "2i", 0.1754, 0.0525, 0.8117], ["C", "2i", 0.2174, 0.2784, 0.0293], ["C", "2i", 0.237, 0.8972, 0.6622], ["C", "2i", 0.2819, 0.4018, 0.179], ["C", "2i", 0.306, 0.929, 0.9066], ["C", "2i", 0.3107, 0.6377, 0.2164], ["C", "2i", 0.3213, 0.3376, 0.0765], ["C", "2i", 0.3376, 0.3713, 0.5811], ["C", "2i", 0.3488, 0.849, 0.2931], ["C", "2i", 0.3676, 0.7711, 0.7584], ["C", "2i", 0.402, 0.7911, 0.8794], ["C", "2i", 0.4033, 0.2181, 0.5684], ["C", "2i", 0.4115, 0.6915, 0.2839], ["C", "2i", 0.4293, 0.4186, 0.6564], ["C", "2i", 0.4411, 0.8944, 0.3663], ["C", "2i", 0.4503, 0.6162, 0.7339], ["H", "2i", -0.0107, 0.2369, 0.048], ["H", "2i", 0.0781, 0.6596, 0.7608], ["H", "2i", 0.0974, 0.1603, 0.8311], ["H", "2i", 0.1057, 0.4514, 0.3174], ["H", "2i", 0.2093, 0.8836, 0.568], ["H", "2i", 0.2155, 0.4571, 0.5343], ["H", "2i", 0.227, 0.9322, 0.2439], ["H", "2i", 0.2529, 0.2331, 0.9471], ["H", "2i", 0.3349, 0.9376, 1.003], ["H", "2i", 0.3319, 0.1839, 0.5087], ["H", "2i", 0.3928, 1.0166, 0.3734], ["O", "2i", 0.1715, 0.7227, 0.1608], ["O", "2i", 0.4689, 0.328, 0.0227], ["N", "2i", 0.3605, 0.5681, 0.6729], ["N", "2i", 0.3851, 0.4719, 0.2214], ["Cl", "2i", 0.0078, 0.8029, 0.4374]], "relaxed_in": "r²SCAN+rVV10", "starting_structure": "a measured one from the Crystallography Open Database"}, "values": {"r²SCAN_gap_without_the_coupling_eV": 2.84, "r²SCAN_gap_with_the_coupling_eV": 2.84, "valence_top_at": "zone-boundary point k = (0, 0.5, 0.5)", "conduction_bottom_at": "zone-boundary point k = (0, 0.5, 0.5)", "valence_spin_splitting_meV": 0, "valence_spin_splitting_coefficient_α_eV_Å": 0, "conduction_spin_splitting_meV": 0, "conduction_spin_splitting_coefficient_α_eV_Å": 0}, "ground_state": {"method": "r²SCAN+rVV10", "program": "dft", "energy_above_hull_meV_per_atom": 279, "magnetic_order": "none"}, "notes_on_the_results": {"notes": ["Without the coupling, neither edge is a threefold level that lies clear of the other bands, so no split-off energy is given.", "The remaining notes are on the crystal's structure and ground state.", "Its volume ends 6% smaller than in the measured structure from which it began. The calculation leaves out thermal and zero-point expansion."]}, "run_times": {"this_property": ["r²SCAN single point, 2 runs (72 atoms): 11 s (18 k-points) and 19 s (60 k-points) on 16 vCPUs.", "r²SCAN single point with band energies, 2 runs (72 atoms, 18 k-points): 23 s (bands at 7 k-points) and 55 s (bands at 68 k-points) on 16 vCPUs (Intel Xeon).", "r²SCAN+SOC single point with band energies (72 atoms, 18 k-points, with a search for the band edges over many further k-points): 65 s on 16 vCPUs (Intel Xeon).", "Together these used 46 vCPU-minutes."]}}